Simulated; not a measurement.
{"formula": "KNO2", "space_group": "P2_1/c", "property": "orbital make-up of the electronic states", "method": {"name": "r²SCAN, with Löwdin's projections of the states", "program": "our DFT code", "known_error": "In our tests on 61 crystals, our DFT code and VASP agreed within 0.05 eV on a centre and 1 point on a share nine times in ten, but another choice of orbitals often changes a share by 10 to 60% of itself, and typically moves a centre by 0.1 eV, or by 0.3 for an early metal's d and 0.7 for a metal's p."}, "notes": ["Our DFT code projects the states on free atoms' orbitals, made orthogonal by Löwdin's method, and our own script averages over energy, so counts and shares are approximate.", "A shell's centre is the mean energy of the middle 80% of its filled states, over all its element's atoms, and its marks are the means around their 10% and 90% points. Its count includes its share of the bonds, so a formally empty shell has one too.", "What a shell has below the lowest energy that is counted, as in the 2s bands of N, O and F, is left out, so its count can be short.", "Energies are from the valence-band top, and states are counted down to −12 eV, or −17 for K 3p. A shell may have gaps between its marks, so its centre is a mean and needn't be a level. Weight in a distant band can pull a mark far out, and the centre too.", "The shares of the highest filled and the lowest empty state are means over any states that are degenerate with them. Those within 0.3 eV can differ, since a flatter band nearby can outweigh that state.", "The rest of the states lies in shells that aren't named, such as most elements' outer s, or in no orbital, as between the atoms. Most metals' empty p shells aren't projected on, so their neighbours' counts and shares take in part of that weight.", "The remaining notes are on the crystal's structure and ground state.", "The gap in r²SCAN is typically 20 to 30% too narrow, by our tests."], "structure": {"cell": {"a": 4.384, "b": 9.725, "c": 6.925, "beta": 107.47}, "sites": [["K", "4e", 0.0842, 0.1384, 0.285], ["N", "4e", 0.4275, 0.5909, 0.6806], ["O", "4e", 0.2965, 0.0888, 0.6953], ["O", "4e", 0.3461, 0.7029, 0.5892]], "relaxed_in": "r²SCAN", "starting_structure": "a calculated one from the Materials Project"}, "values": {"filled_shells": {"K 3p": {"electrons_per_atom": 6.0, "centre_eV": -12.09, "lower_mark_eV": -12.2, "upper_mark_eV": -11.9}, "N 2p": {"electrons_per_atom": 2.5, "centre_eV": -5.9, "lower_mark_eV": -6.9, "upper_mark_eV": -0.6}, "O 2p": {"electrons_per_atom": 4.5, "centre_eV": -3.6, "lower_mark_eV": -7.8, "upper_mark_eV": -0.4}}, "shares_within_0.3_eV_of_the_valence_band_top_percent": {"O 2p": 61, "N 2p": 21, "the rest": 18}, "shares_within_0.3_eV_of_the_conduction_band_bottom_percent": {"N 2p": 49, "O 2p": 46, "the rest": 5}, "shares_of_the_highest_filled_state_percent": {"O 2p": 62, "N 2p": 22, "the rest": 16}, "shares_of_the_lowest_empty_state_percent": {"N 2p": 49, "O 2p": 45, "the rest": 6}}, "ground_state": {"method": "r²SCAN", "program": "our DFT code", "energy_above_hull_meV_per_atom": 16, "magnetic_order": "none"}, "notes_on_the_results": {"notes": ["The highest energy at which K 3p holds most of the states is −11.95 eV, and the next band begins 1.45 eV above that."]}, "run_times": {"this_property": ["Our DFT code, r²SCAN single point with density of states (16 atoms, 72 k-points, 702-point k-mesh for the density of states): 26 s on 16 vCPUs (AMD EPYC)."]}}